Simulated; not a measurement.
{"material": "amorphous Al₀.₆Si₀.₄O₁.₂₄N₀.₃₁ on 4H-SiC", "family": "amorphous insulators on GaN and silicon carbide", "design": {"channel": "4H-SiC", "host": "Al", "guest": "Si", "share": 0.4, "nitrogen": 0.2}, "what": "band alignment of amorphous Al₀.₆Si₀.₄O₁.₂₄N₀.₃₁ on 4H-SiC(0001)", "method": "The line-up is the mean of 10 stacks in r²SCAN, and the insulator's edges are the median of 6 vibrating cells in dielectric-dependent PBE0. All were quenched with the learned potential PET-MAD. The channel's edges are HSE06's, with spin–orbit coupling. The code is our DFT code, but for the channel's lattice and spin–orbit shift and the permittivity, which are VASP's. The interfaces are abrupt, with no interlayer. A stack has a gap if r²SCAN gives it over 0.3 eV at its one k-point. The others are averaged in, and the barriers are unsound if they are the majority. The optical permittivity is from r²SCAN in VASP.", "check_against_measurements": {"summary": "Barriers for holes were compared with 18 photoemission values from three groups, mostly of simple oxides on GaN. A change of insulator within one group's values was 0.63 eV off, against 1.03 eV for predicting no change, but among the metal oxides alone it was hardly better than predicting no change. Barriers for electrons failed the same check (1.6 eV off, no better than no change), and oxynitrides, the interface's own dipole and the other properties are unchecked.", "properties": {"barrier for holes": {"bar": "missed, with an error in a change of 0.63 eV, where 0.5 was allowed and predicting no change gives 1.03", "least_change_taken_as_resolved": "0.65 eV"}}, "failed": {"barrier for electrons": "an error in a change of 1.63 eV, against a bar of 0.50 and 1.60 for predicting no change"}}, "known_limit": "Against 12 measured cases on GaN and SiC, ten of this method's conduction edges were within about 0.8 eV, as often high as low. MgO's was about 3 eV too low, and that of an oxide of Al and Ti 1.5 eV too high. So a change in the barrier for electrons between insulators was no better than predicting none.", "caveats": ["By our own rule, a cell is partly crystallised if its cations' strongest Bragg peak is over half a perfect crystal's. Glassy ones have 0.15 to 0.4 of it, and some lie between.", "The hybrid's gaps of these glasses can miss those of real films by about 2 eV either way. Silica's is 9.9 eV against a measured 8.9 (Afanas'ev and Stesmans, 2000), and MgO's barriers on GaN are 2.3 eV for holes and 0.1 for electrons, against a measured 1.2 and 2.8 (Supardan and colleagues, 2019)."], "against_photoemission": "This very pair wasn't compared. In the check's Al₂O₃ on 4H-SiC, the insulator's conduction edge over the channel's valence edge is 0.82 eV below one group's measured value, and the barrier for holes is 0.71 eV above one group's measured value. Nitrogen moves the valence edge, and this design may miss by another amount.", "percent_of_stacks_with_a_gap": 100.0, "channel_gap_ev": 3.137, "values": {"electron_barrier_ev": 1.497, "hole_barrier_ev": 2.038, "insulator_gap_ev": 6.672, "density_g_cm3": 2.579, "optical_permittivity": 2.628}, "standard_errors_of_sampling": {"electron_barrier_ev": 0.217, "hole_barrier_ev": 0.222, "insulator_gap_ev": 0.209, "density_g_cm3": 0.046, "optical_permittivity": 0.035}, "partly_crystallised_but_counted_with_the_rest": {"stacks": "0 of 10", "cells_of_the_glass": "0 of 6"}, "definitions": "The barrier for holes is the channel's valence edge less the insulator's, and that for electrons is the insulator's conduction edge less the channel's. By our own rule, the glass's valence edge passes over one filled level for every 20 anions, which in oxides usually puts it 0.2 to 0.7 eV under the highest, and with nitrogen can put it further. Its conduction edge passes over up to as many empty levels that are spread over fewer than ten atoms.", "run_times": ["r²SCAN and HSE06 on the channel's crystal in our DFT code (8 atoms): 8 s on 16 vCPUs (Intel Xeon).", "melt, quench and vibrations of the glass with PET-MAD, 6 runs (122 atoms): 1,473 to 1,569 s each on 4 vCPUs (Intel Xeon).", "r²SCAN relaxation of the glass in our DFT code, 6 runs (122 atoms): 117 to 403 s each on 16 vCPUs (AMD EPYC, Intel Xeon).", "levels of the glass in our DFT code, once with HSE06 and twice with dielectric-dependent PBE0, 6 runs (122 atoms): 204 to 504 s each on 16 vCPUs (Intel Xeon).", "melt and quench of the insulator on the channel with PET-MAD, 10 runs (294 atoms): 1,216 to 2,300 s each on 16 vCPUs (AMD EPYC, Intel Xeon).", "r²SCAN relaxation of the stack in our DFT code, 10 runs (390 atoms): 156 to 381 s each on 16 vCPUs (AMD EPYC, Intel Xeon)."]}